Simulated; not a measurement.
{"property": "capture of carriers at a defect's level", "host": "bixbyite In₂O₃", "formula": "In2O3", "space_group": "Ia-3", "defect": "Zn on a site of In next to a vacancy of In", "symbol": "Zn_In–v_In", "level": "(+2/+1)", "lies_on": "site 1 of In's 2 kinds (6 O at a mean 2.18 Å in the crystal) and site 2 of In's 2 kinds (6 O at a mean 2.19 Å in the crystal)", "series": ["Capture at the levels of Zn_In–v_In in bixbyite In₂O₃", "Capture at the (+2/+1) level of Zn_In in bixbyite In₂O₃, alone and with a neighbouring defect", "Capture at the (+2/+1) level of v_In in bixbyite In₂O₃, alone and with a neighbouring defect"], "method": "Every value is calculated by DFT, and not measured, in our plane-wave PAW DFT code. Each is under its method's name: the screened hybrid HSE06; DD-r²SCAN, which is r²SCAN with a share of 1/ε∞ = 0.232 of unscreened exact exchange; the middle-range hybrid HISS; or plain r²SCAN, whose gap is too narrow. The cell has 160 sites, on r²SCAN's lattice, with one mean-value k-point and smooth cutoffs centred on 510 eV (HSE06 and HISS) and 540 eV (DD-r²SCAN and r²SCAN). Each charge's start came from a search of many sites, shapes and spins in r²SCAN and HSE06, on an earlier build. HSE06 relaxed those starts. To find two states that a downhill path joins, one charge's structure is then given the other charge and relaxed. Each method relaxed both states at those spins, and followed each along the line through the minima, with closed shells kept unpolarised. Lower electronic states were searched for at both minima's structures, and not at the other points. The points take a looser SCF tolerance than the default, which moved a test's energy by under 0.2 meV. Where the carrier leaves its orbital on the defect, the difference of the two curves is extended as a straight line. Levels have Kumagai and Oba's correction (Phys. Rev. B 89, 195205), and count from that method's own band edges. The ions beyond the cell are added, as a second vibration that a point charge displaces, to the relaxation energies, Huang–Rhys factors, light, barriers and cross-sections. Cross-sections follow Alkauskas, Yan and Van de Walle (Phys. Rev. B 90, 075202), on each method's anharmonic curves. All take HSE06's electron–phonon coupling with the bands within 26 meV of the edge, uncorrected for the cell's charge, and a point charge's Sommerfeld factor at HSE06's harmonic mean mass. That analysis is by our own code. There is no spin–orbit coupling, dispersion term, vibrational entropy or narrowing of the gap by vibrations.", "lab_check": {"result": "This kind missed most of the marks that were set before it was compared with measurements. Only its levels passed. The figures are HSE06's, mostly for Si, Ge and GaN, and no gate oxide or silicon nitride was checked.", "levels": "Passed in HSE06 and DD-r²SCAN, and missed in the other two. 55 of 57 were found, and missed by 0.13 eV on average (10% of the gap), and by up to 0.67. DD-r²SCAN's missed by 0.13, HISS's by 0.18 and r²SCAN's by 0.28. Differences within a host missed by 0.14 eV, which is 90% of their mean size, though those over 0.2 eV had the right sign in 93% of pairs. The only three in oxides (Ga₂O₃ and ZnO) were all about 0.4 eV too shallow (34 to 71% of their depth). HSE06's gaps of GaN and AlN are 8% too narrow, and the other hybrids' 5 to 16% too wide. Oxides' gaps may be further off.", "relaxation_energies": "Missed. 20 were too large by 0.17 eV on average (53% of the measured mean), as an offset and not a factor, and the other hybrids' were larger still. In GaN about 0.07 eV of that comes from how the measured ones are defined. Changes within a host were good to 28%, and those over 0.1 eV had the right sign in 96% of pairs. Ten phonon energies were 37% too low, largely as they leave out the ions beyond the cell.", "light": "Missed. All 16 energies were too low, by 0.45 eV on average (17%; DD-r²SCAN's missed by 12% and HISS's by 11%) and by up to 1.3 in ZnO, though changes over 0.2 eV within a host all had the right sign. Ten widths in GaN were within 11% on average, but their order was unreliable.", "cross_sections": "Missed badly. 30 of 44 got a value. The 16 that release under three times their relaxation energy were off by a median factor of 10, and by up to 10⁵. The other 14 were off by a median factor of about 6,000, and by up to 10¹⁰ or more, nearly all too low, as were all 7 at attractive centres.", "barriers": "Missed. The cross-sections' own had a value for only 11, which missed by 0.02 eV on average, or as much as their size. Of the 16 classical barriers on the curves, 8 were under 0.1 eV, and the rest were 0.12 to 2.3 eV. So a high barrier or a small cross-section here doesn't show that the real capture is slow."}, "known_error": "A random sample, of 69 levels of 25 defects, was repeated in HSE06 in a cell about twice as large, at one k-point. In gaps over 2 eV the levels moved by 0.3% of the gap on average, the relaxation energies by 1.5% of their mean and the barriers by 5% of theirs. In narrower gaps those were 1.3%, 7% and 27%, the last mostly in a few cases. Cross-sections typically moved under twofold, but at worst by over 10⁵ (in Ge). By the later, fuller set of those repeats, about one in nine distances between the minima, and one in seven Huang–Rhys factors, moved by 10% or more. Searching 26 crossings in all coordinates changed their barriers by about 20% of their mean, and lowered 5 by over 0.1 eV. In a small cell, VASP's HSE06 repeated 172 sums of the two relaxation energies to 0.3% of their mean in the wider gaps, and to 0.5% in the narrower. In one more it ended in another electronic state, and was 55% higher. A barrier that rests on an extended curve is rough. Searching 61 defects again, with three times the random moves, found a lower state at 7 of their 183 stable charges (4%).", "definitions": "Q is the mass-weighted distance along the straight line from the higher charge's minimum (x = 0) to the lower's (x = 1). A charge's relaxation energy is its energy at the other's structure above its own minimum. Its phonon energy is from the cell's curvature along Q about that minimum, and its Huang–Rhys factor counts the phonons in its relaxation. A barrier on the curves is the least classical energy at which the two states meet, with the carrier at its band's edge. Tunnelling or a crossing off the line can make a real activation energy far lower, and a repulsive centre's field adds to it. Marcus's is (released − λ)²/4λ, for the mean relaxation energy λ, where the two are within twofold. A capture is inverted if it releases more than the final charge's relaxation energy. Light's energies are vertical ones, between the level and that band's edge. They're given where they lie in the gap and both charges keep the carrier on the defect, and don't show that it glows. A width is at half height, for a Gaussian. It takes one vibration along the line for all those in the cell, and so is narrower than they would give wherever soft and stiff ones both take part. A cross-section is for direct capture by many phonons alone, into one final structure, and is the coefficient over √(3kT/m), with the density-of-states mass. It leaves out capture through excited or hydrogen-like states, other vibrations, Auger capture and light, so a real one can be far larger. The carrier is taken to be in its band, though many oxides trap holes by themselves. A host's atom between the sites, with an empty site beside it, has sometimes just swung aside by about 1 Å, with its bonds whole. A small v is a vacancy.", "notes_with_values_in_HSE06_unless_they_name_another_method": ["In this host HSE06 traps a hole with no defect, about 0.12 eV from its band's edge. So a defect binds one only by as much as its level is deeper than that.", "Some of these results are doubtful; see the notes after them."], "band_gap_eV": {"HSE06": 2.6, "DD-r²SCAN": 3.52, "HISS": 3.55, "r²SCAN": 1.67}, "level_above_valence_band_eV": {"HSE06": 0.43, "DD-r²SCAN": 1.0, "HISS": 0.96, "r²SCAN": -0.16}, "distance_between_the_minima_u½Å": {"HSE06": 2.95, "DD-r²SCAN": 3.07, "HISS": 3.16, "r²SCAN": 1.45}, "longest_move_of_an_atom_Å": {"HSE06": 0.16, "DD-r²SCAN": 0.17, "HISS": 0.18, "r²SCAN": 0.11}, "part_of_each_relaxation_energy_from_ions_beyond_the_cell_eV": 0.22, "states": [{"charge": 2, "net_spin_μB": 4, "structure_in_HSE06": "One Zn lies on a 6-fold site of In, with 5 O at 1.98 to 2.21 Å. A 6-fold site of In is empty, 4.11 Å from the Zn. Of the host's other atoms, these have drawn together: O–O from 2.96 to 1.19 Å. Of the host's other atoms, these have drawn apart: In–O from 2.18 to 2.94 Å, In–O from 2.23 to 3.02 Å, In–O from 2.21 to 2.90 Å, O–In from 2.23 to 3.05 Å and O–In from 2.21 to 2.89 Å.", "relaxation_is_a_rough_one_from_an_extended_curve_in": "HSE06 and r²SCAN", "relaxation_energy_eV": {"HSE06": 0.88, "DD-r²SCAN": 1.03, "HISS": 1.17, "r²SCAN": 0.31}, "phonon_energy_meV": {"HSE06": 26, "DD-r²SCAN": 27, "HISS": 28, "r²SCAN": 18}, "Huang_Rhys_factor": {"HSE06": 28.0, "DD-r²SCAN": 33.0, "HISS": 37.0, "r²SCAN": 7.7}}, {"charge": 1, "net_spin_μB": 3, "structure_in_HSE06": "One Zn lies on a 6-fold site of In, with 5 O at 1.99 to 2.22 Å. A 6-fold site of In is empty, 4.12 Å from the Zn. Of the host's other atoms, these have drawn together: O–O from 2.96 to 1.19 Å. Of the host's other atoms, these have drawn apart: In–O from 2.18 to 2.93 Å, In–O from 2.23 to 3.04 Å, In–O from 2.21 to 2.90 Å, O–In from 2.23 to 3.02 Å and O–In from 2.21 to 2.88 Å.", "relaxation_energy_eV": {"HSE06": 1.07, "DD-r²SCAN": 1.16, "HISS": 1.25, "r²SCAN": 0.35}, "phonon_energy_meV": {"HSE06": 30, "DD-r²SCAN": 30, "HISS": 31, "r²SCAN": 23}, "Huang_Rhys_factor": {"HSE06": 32.0, "DD-r²SCAN": 34.0, "HISS": 36.0, "r²SCAN": 8.7}}], "electron_capture": {"reaction": "Zn_In–v_In(+2) + e⁻ → Zn_In–v_In(+1)", "centre": "attractive", "energy_released_eV": {"HSE06": 2.17, "DD-r²SCAN": 2.52, "HISS": 2.59, "r²SCAN": 1.83}, "barrier_rests_on_an_extended_curve_in": "HSE06, DD-r²SCAN, HISS and r²SCAN", "Marcus's_barrier_eV": {"HSE06": 0.37, "DD-r²SCAN": 0.46, "HISS": 0.39, "r²SCAN": 1.71}, "emitted_light_eV": {"HSE06": 1.1, "DD-r²SCAN": 1.36, "HISS": 1.34, "r²SCAN": 1.48}, "its_width_at_0_K_eV": {"HSE06": 0.47, "DD-r²SCAN": 0.48, "HISS": 0.5, "r²SCAN": 0.32}, "doubts_on_the_cross_section": "An attractive centre often captures much faster through its hydrogen-like states.", "direct_multiphonon_cross_section_at_300_K_cm²": {"HSE06": 2.1e-17, "DD-r²SCAN": 1.1e-18, "HISS": 1.7e-18, "r²SCAN": 7.2e-24}, "its_range_among_the_hybrids_in_decades": 1.3, "in_HSE06": {"coupling_eV_per_u½Å": 0.041, "coupling_taken_at": "Zn_In–v_In(+2)", "Sommerfeld_factor_at_300_K": 14.0, "coefficient_at_300_K_cm³_per_s": 5.3e-10, "cross_section_cm²": {"150 K": 2.8e-18, "450 K": 9.2e-17}, "its_activation_energy_near_300_K_eV": 0.09}}, "hole_capture": {"reaction": "Zn_In–v_In(+1) + h⁺ → Zn_In–v_In(+2)", "centre": "repulsive", "energy_released_eV": {"HSE06": 0.43, "DD-r²SCAN": 1.0, "HISS": 0.96, "r²SCAN": -0.16}, "barrier_rests_on_an_extended_curve_in": "HSE06", "barrier_on_the_curves_eV": {"HSE06": 0.07, "DD-r²SCAN": 0.0, "HISS": 0.01}, "Marcus's_barrier_eV": {"HSE06": 0.08, "DD-r²SCAN": 0.0, "HISS": 0.01, "r²SCAN": 0.18}, "absorbed_light_that_frees_the_carrier_eV": {"HSE06": 1.51, "DD-r²SCAN": 2.16, "HISS": 2.21, "r²SCAN": 0.19}, "doubts_on_the_cross_section": "The coupling along the line is very weak, as it is where symmetry forbids it, so other vibrations, or a band just past the edge, may carry the capture. A point charge overstates the repulsion of so heavy or weakly screened a carrier.", "direct_multiphonon_cross_section_at_300_K_cm²": {"HSE06": 1.9e-22, "DD-r²SCAN": 3e-21, "HISS": 1.7e-21, "r²SCAN": "under 1e-24"}, "its_range_among_the_hybrids_in_decades": 1.2, "in_HSE06": {"coupling_eV_per_u½Å": 0.0038, "coupling_taken_at": "Zn_In–v_In(+2)", "Sommerfeld_factor_at_300_K": 3.1e-06, "coefficient_at_300_K_cm³_per_s": 9.9e-16, "cross_section_cm²": {"150 K": 1.7e-24, "450 K": 1.8e-21}, "its_activation_energy_near_300_K_eV": 0.16}}, "agreement_between_methods": {"the_level_lies": {"in the gap's lower half": "HSE06, DD-r²SCAN and HISS", "outside the gap": "r²SCAN"}, "the_lower_barrier_on_the_curves_is": {"the hole's": "HSE06, DD-r²SCAN, HISS and r²SCAN"}, "the_electron's_capture_is": {"inverted": "HSE06, DD-r²SCAN, HISS and r²SCAN"}, "the_hole's_capture_is": {"not inverted": "HSE06, DD-r²SCAN, HISS and r²SCAN"}, "range_of_λ_among_the_hybrids_as_percent_of_its_mean": 21}, "atoms_in_HSE06": {"orbital_that_takes_the_carrier": "By Löwdin's projections at x = 0.5 and one k-point, which can make like atoms differ, it has 74% on O11 (mostly p), and 3% on the half of the atoms that is furthest from the defect.", "bonds_and_near_distances_that_change_most_Å_from_+2_to_+1": ["In1–O11 2.279 → 2.113", "In3–O11 2.172 → 2.045", "O1–O11 3.259 → 3.142", "In2–O11 2.187 → 2.076", "O8–O9 3.880 → 3.977", "O9–O11 2.947 → 3.037", "In2–O15 2.127 → 2.212", "In3–O13 2.182 → 2.248", "In1–O14 2.121 → 2.183"], "shortest_distances_between_a_vacancy's_neighbours_Å": ["O–O 1.19 → 1.19 (2.96 in the perfect crystal)", "O–O 2.76 → 2.75 (2.81 in the perfect crystal)", "O–O 2.78 → 2.80 (2.81 in the perfect crystal)", "O–O 2.95 → 2.96 (2.83 in the perfect crystal)", "O–O 2.95 → 3.04 (2.83 in the perfect crystal)", "O–O 3.07 → 3.06 (2.81 in the perfect crystal)"], "columns": "atom | place at x = 0, in Å from the defect's middle | move to x = 1, in Å | moments at x = 0 and 1, in μB | Bader charges likewise", "nearest_atoms": ["O1 | -0.26 0.42 0.94 | -0.05 0.02 0.06 | 0.95 0.96 | -0.03 -0.02", "O2 | -0.26 -0.45 1.76 | 0.00 -0.02 0.01 | 0.92 0.91 | -0.07 -0.07", "O3 | 2.74 -0.98 -2.61 | 0.01 0.00 -0.01 | 0.00 0.00 | -1.30 -1.31", "O4 | 0.37 1.39 -2.37 | 0.00 0.00 -0.01 | 0.00 0.00 | -1.29 -1.30", "O5 | 2.61 1.37 -0.18 | -0.02 0.00 0.00 | 0.01 0.01 | -1.29 -1.29", "O6 | -0.02 -1.34 -2.10 | 0.00 -0.01 0.00 | 0.01 0.00 | -1.30 -1.30", "O7 | 2.31 -1.40 0.16 | 0.00 -0.01 -0.01 | 0.00 0.00 | -1.29 -1.29", "O8 | -2.67 1.49 0.12 | -0.01 0.01 -0.05 | 0.06 0.06 | -1.26 -1.26", "O9 | -2.69 -1.46 2.64 | -0.01 -0.07 0.01 | 0.06 0.03 | -1.26 -1.27", "O10 | -2.41 -1.40 -0.40 | -0.01 -0.01 -0.02 | 0.85 0.84 | -0.75 -0.76", "O11 | -2.41 1.42 3.18 | 0.01 0.04 -0.06 | 0.85 0.00 | -0.75 -1.28", "In1 | -3.70 2.51 1.65 | 0.08 -0.04 0.07 | 0.01 0.00 | 1.98 1.98", "In2 | -3.79 -0.11 3.90 | 0.12 0.11 -0.03 | 0.01 0.00 | 1.99 1.99", "In3 | -1.10 2.97 3.96 | -0.10 -0.08 -0.02 | 0.01 0.00 | 1.98 1.97", "O12 | -2.35 4.04 2.50 | -0.01 0.11 0.01 | 0.02 0.00 | -1.30 -1.31", "O13 | 0.43 3.71 2.59 | -0.02 -0.01 0.00 | 0.00 0.00 | -1.30 -1.30", "O14 | -4.68 3.65 0.16 | 0.03 -0.02 0.03 | 0.00 0.00 | -1.31 -1.31", "O15 | -5.18 -1.37 4.91 | 0.06 0.03 -0.04 | 0.00 0.00 | -1.31 -1.31"]}, "curves_in_HSE06": {"columns": "x | Q in u½Å | the cell's energy in eV above its own minimum, of Zn_In–v_In(+2) | of Zn_In–v_In(+1). Brackets mark a point that the curve leaves out, as one charge's electrons are changing their state there or before it, and a dash one that wasn't obtained.", "points": ["-1.94 | -5.74 | 2.591 | –", "-1.41 | -4.17 | 1.393 | –", "-0.92 | -2.71 | 0.595 | –", "-0.44 | -1.31 | 0.142 | (1.053)", "0.00 | 0.00 | 0.000 | 0.852", "0.25 | 0.74 | 0.044 | 0.492", "0.50 | 1.48 | 0.174 | 0.224", "0.75 | 2.22 | 0.375 | 0.057", "1.00 | 2.95 | (0.603) | 0.000", "1.39 | 4.11 | (0.877) | 0.151", "1.78 | 5.25 | – | 0.615", "2.16 | 6.37 | – | 1.417", "2.54 | 7.50 | – | 2.620"]}, "host_crystal": {"primitive_cell_Å": ["5.0785 5.0785 5.0785", "5.0785 -5.0785 -5.0785", "-5.0785 5.0785 -5.0785"], "supercell_matrix": [[-1, 1, 0], [-1, -1, -2], [-1, -2, -1]], "nearest_image_Å": 14.4, "means_over_directions_in_r²SCAN": {"optical_permittivity": 4.31, "static_permittivity": 10.5, "mean_longitudinal_optical_phonon_meV": 70}, "masses_of_one_band_and_valley_in_HSE06": {"electron": {"density_of_states": 0.22, "harmonic_mean": 0.22}, "hole": {"density_of_states": 5.0, "harmonic_mean": 4.4}}}, "notes_on_the_results": {"notes_with_values_in_HSE06_unless_they_name_another_method": ["The search for starts, in HSE06 or r²SCAN, met a state well under its own lowest Zn_In–v_In(+2), at this charge or another, in which the host had rearranged further or another defect had formed. That state wasn't taken as a start.", "In the search for starts Zn_In–v_In(+2) had another spin within 0.1 eV, so its spin is undecided.", "The search for starts, in HSE06 or r²SCAN, met a state well under its own lowest Zn_In–v_In(+1), at this charge or another, in which the host had rearranged further or another defect had formed. That state wasn't taken as a start.", "In the search for starts Zn_In–v_In(+1) had another spin within 0.1 eV, so its spin is undecided.", "In r²SCAN the level lies outside the gap, so one of the two charges would give up its carrier to a band.", "With no defect, this host traps two holes in HSE06 as an O–O bond, and this level is little deeper than that, if at all. "]}, "run_times": ["HSE06 relaxation and search for lower electronic states in our DFT code, 3 runs (159 atoms): 43 to 60 s each on one H100.", "HSE06 in our DFT code: both charges' relaxations, the points of both curves, and the searches for lower electronic states (159 atoms): 303 s on one H100.", "HSE06 relaxation of the perfect supercell, and band edges in the primitive cell, in our DFT code (160 atoms): 18 s on one H200.", "HSE06 electron–phonon couplings with the band edges in our DFT code (159 atoms): 321 s on one H100.", "DD-r²SCAN in our DFT code: both charges' relaxations, the points of both curves, and the searches for lower electronic states (159 atoms): 436 s on one H100.", "DD-r²SCAN relaxation of the perfect supercell, and band edges in the primitive cell, in our DFT code (160 atoms): 17 s on one H100.", "HISS in our DFT code: both charges' relaxations, the points of both curves, and the searches for lower electronic states (159 atoms): 389 s on one H100.", "HISS relaxation of the perfect supercell, and band edges in the primitive cell, in our DFT code (160 atoms): 38 s on one H200.", "r²SCAN in our DFT code: both charges' relaxations, the points of both curves, and the searches for lower electronic states (159 atoms): 2,072 s on 32 vCPUs (AMD EPYC 9755).", "r²SCAN relaxation of the perfect supercell, and band edges in the primitive cell, in our DFT code (160 atoms): 28 s on 32 vCPUs (AMD EPYC)."]}